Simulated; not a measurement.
{"formula": "Ca2MgSi2O7", "space_group": "P-42_1m", "property": "relaxed structure and ground state", "method": {"name": "B3LYP", "program": "dft", "in_general": "The crystal is relaxed with density functional theory in a plane-wave PAW code, using B3LYP, a hybrid functional that was fitted to molecules, with a fifth of exact exchange, with spin. DFT starts from a learned potential's guess (PET-MAD or PET-OMat) where that lies near the starting structure, and from the starting structure too where the guess goes far. A few collinear magnetic orders are tried wherever a moment survives, and the relaxation keeps the starting symmetry unless such an order lowers it. All this is at 0 K, for perfectly ordered crystals, without zero-point energy, spin–orbit coupling, a Hubbard U or long-range dispersion forces. Here r²SCAN relaxes each crystal first and searches its magnetic orders. B3LYP then relaxes it again on a coarser k-mesh, and its energy is corrected to the usual mesh by the change that r²SCAN shows between the two. In HSE06, where we tested it, that leaves an error of about 2 meV per atom in an insulator, and up to 20 in a metal. Where both functionals give a crystal no moments and a gap of over 0.15 eV, and r²SCAN shows that the coarser mesh displaces its structure, that is corrected in the same way."}, "structure": {"cell": {"a": 7.878, "c": 5.043}, "sites": [["Ca", "4e", 0.1705, 0.6705, 0.4976], ["Mg", "2a", 0, 0, 0], ["Si", "4e", 0.3596, 0.8596, 0.0678], ["O", "2c", 0, 0.5, 0.8171], ["O", "4e", 0.3574, 0.8574, 0.7505], ["O", "8f", 0.0823, 0.1855, 0.7854]], "relaxed_in": "B3LYP", "starting_structure": "a calculated one from the Materials Project", "before_relaxation": {"space_group": "P-42_1m", "cell": {"a": 7.908, "c": 5.053}, "sites": [["Ca", "4e", 0.1699, 0.6699, 0.4973], ["Mg", "2a", 0, 0, 0], ["Si", "4e", 0.3591, 0.8591, 0.0693], ["O", "2c", 0, 0.5, 0.8135], ["O", "4e", 0.3573, 0.8573, 0.7495], ["O", "8f", 0.082, 0.1848, 0.7809]]}}, "values": {"volume_Å3_per_atom": 13.04, "density_g_per_cm3": 2.89, "formation_energy_eV_per_atom": -3.243, "band_gap_eV": 6.57, "least_direct_gap_eV": 7.05, "magnetic_order": "none"}, "notes_on_the_results": {"notes": ["Relaxed Ca₂MgSi₂O₇: space group P-42_1m, 24 atoms in the primitive cell, 13.04 Å³ per atom, 2.89 g/cm³", "Neighbours: Ca has 8 O at 2.42 to 2.77 Å. Mg has 4 O at 1.93 Å [MgO₄ tetrahedron]. Si has 4 O (1 at 1.60, 2 at 1.62 and 1 at 1.67 Å) [SiO₄ tetrahedron, angles 102 to 117°]. O1 has 2 Si at 1.67 Å (139° apart) and 2 Ca at 2.49 Å. O2 has 1 Si at 1.60 Å and 3 Ca (1 at 2.44 and 2 at 2.77 Å). O3 has 1 Si at 1.62 Å, 1 Mg at 1.93 Å and 2 Ca at 2.42 and 2.71 Å. The shortest Ca–Si distance is 3.02 Å, Mg–Si 3.06 Å, Si–Si 3.13 Å, Ca–Ca 3.80 Å and Ca–Mg 3.85 Å.", "Formation energy: −3.243 eV per atom, from fcc Ca (space group Fm-3m), hcp Mg (space group P6_3/mmc), Si (space group Fd-3m) and O₂ molecules.", "Magnetism: no moments.", "r²SCAN had relaxed the crystal to 12.70 Å³ per atom.", "Band gap (B3LYP): 6.57 eV, indirect, from Z to Γ. The least direct gap is 7.05 eV, at Γ. On this structure r²SCAN's gap is 5.14 eV, and its least direct gap is 5.60 eV."]}, "run_times": {"this_calculation": ["The learned potential PET-MAD, first guess at the structure, which DFT may not use (24 atoms): 12 s on 4 vCPUs (Intel Xeon).", "r²SCAN single point, 4 runs (24 atoms): from 8 s (12 k-points) to 37 s (45 k-points, spin-polarised) on 4 vCPUs, summing to 87 s.", "r²SCAN relaxation (24 atoms, 45 k-points, 5 steps): 13 s on 16 vCPUs (AMD EPYC).", "B3LYP relaxation (24 atoms, 12 k-points, 7 steps): 3.2 min on 16 vCPUs (Intel Xeon).", "r²SCAN single point with band energies (24 atoms, 45 k-points, bands at 38 k-points): 16 s on 16 vCPUs (Intel Xeon).", "r²SCAN single point with band energies, 2 runs (24 atoms, 45 k-points): 23 s (bands at 7 k-points) and 26 s (bands at 13 k-points) on 4 vCPUs (Intel Xeon).", "B3LYP single point (24 atoms, 16 k-points): 37 s on 16 vCPUs (AMD EPYC).", "Together these used 79 vCPU-minutes."]}}